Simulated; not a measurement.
{"series": "IrF* → Ir* + F*, on the clean faces of conductors", "what_changes": "the face", "about": "These values are gathered from the members' own records, and the series may have further members that aren't given here. A pair of members is compared in the methods that have both. The methods disagree on it if two put it in opposite orders, each by more than any stated margin, and it's otherwise too close to tell if one is within that margin. Signs are counted likewise. A percentage is null where the mean size is within the margin. Agreement between methods doesn't show that they're right.", "quantities": [{"quantity": "the reaction's energy, in eV", "methods_and_checks": ["Plane-wave PAW DFT. rev-vdW-DF2 made the structures and vibrations, from starts that learned potentials proposed, and r²SCAN+rVV10, optB88-vdW and RPBE are single points on those structures. optB88-vdW is close kin to rev-vdW-DF2, so their agreement shows little, and RPBE has no dispersion, so it binds large fragments too weakly. A star marks what is adsorbed. Each fragment is alone in its cell on a clean face, where a film that grows is crowded and rough. Energies are electronic, with no zero-point energy unless they say so. Against 9 binding energies of H, O and small molecules on Ru, Rh and Ir, derived from measurements, the mean absolute error was 0.33 eV (29% of the mean size) in rev-vdW-DF2, 0.49 (43%) in r²SCAN+rVV10, 0.33 (29%) in optB88-vdW and 0.29 (25%) in RPBE. In rev-vdW-DF2, all of them were too strong. RPBE's error is mostly that of NH₃ and two alkanes, which it binds too weakly or not at all. In rev-vdW-DF2, 7 differences between them of over 0.2 eV (0.61 on average) were 25% off, and 100% had the right sign. So rev-vdW-DF2 missed our pass mark (0.2 eV and 25%, with differences under 50% off and 85% right in sign). Trends between faces are barely tested. No measured case had a halogen, a precursor or a large ligand, or was on Mo or a compound. In all 26 whole reactions that were checked against tabulated enthalpies (of metal halides, carbonyls and RuO₄), all four methods put the way from the gaseous precursor to the film too far uphill, by a mean 1.6 to 1.9 eV a molecule (47% to 57% of the mean size). Their spread doesn't show this error, and how it's shared among the steps is unknown."], "members": [{"member": "Ir(100)", "r²SCAN+rVV10": 0.99, "optB88-vdW": 0.97, "RPBE": 1.21}, {"member": "Ir(111)", "rev-vdW-DF2": 1.38, "r²SCAN+rVV10": 1.44, "optB88-vdW": 1.34, "RPBE": 1.51}, {"member": "Ir(211)", "rev-vdW-DF2": 0.41, "r²SCAN+rVV10": 0.34, "optB88-vdW": 0.38}, {"member": "IrAl(110)", "rev-vdW-DF2": 0.19, "r²SCAN+rVV10": 0.35, "optB88-vdW": 0.06, "RPBE": 0.25}, {"member": "IrSi(011)", "rev-vdW-DF2": -1.06, "r²SCAN+rVV10": -1.17, "optB88-vdW": -1.05, "RPBE": -0.99}]}, {"quantity": "the barrier, as the rise from the reactants to the highest of them, the top and the products, in eV", "methods_and_checks": ["Plane-wave PAW DFT. rev-vdW-DF2 made the structures and vibrations, from starts that learned potentials proposed, and r²SCAN+rVV10, optB88-vdW and RPBE are single points on those structures. optB88-vdW is close kin to rev-vdW-DF2, so their agreement shows little, and RPBE has no dispersion, so it binds large fragments too weakly. A star marks what is adsorbed. Each fragment is alone in its cell on a clean face, where a film that grows is crowded and rough. Energies are electronic, with no zero-point energy unless they say so. Against 15 barriers of small molecules on Ru, Rh, Ir and NiAl, derived from measurements (three are those of functionals that match molecular beams, one of them RPBE), the mean absolute error was 0.41 eV (46% of the mean size) in rev-vdW-DF2, 0.50 (55%) in r²SCAN+rVV10, 0.35 (39%) in optB88-vdW and 0.16 (18%) in RPBE. On average rev-vdW-DF2 put the 7 from the gas 0.56 eV (77%) too low, the 5 splittings on the surface 0.29 eV (31%) too low and the 3 recombinations 0.28 eV (22%) too high. In rev-vdW-DF2, 29 differences between them of over 0.2 eV (0.87 on average) were 58% off, and 86% had the right sign. So rev-vdW-DF2 missed our pass mark (0.2 eV and 25%, with differences under 50% off and 85% right in sign). RPBE met it. Trends between faces are barely tested. No measured case had a halogen, a precursor or a large ligand, or was on Mo or a silicide. In all 26 whole reactions that were checked against tabulated enthalpies (of metal halides, carbonyls and RuO₄), all four methods put the way from the gaseous precursor to the film too far uphill, by a mean 1.6 to 1.9 eV a molecule (47% to 57% of the mean size). Their spread doesn't show this error, and how it's shared among the steps is unknown."], "members": [{"member": "Ir(100)", "rev-vdW-DF2": 1.42, "r²SCAN+rVV10": 1.44, "optB88-vdW": 1.36, "RPBE": 1.56}, {"member": "Ir(111)", "rev-vdW-DF2": 1.38, "r²SCAN+rVV10": 1.44, "optB88-vdW": 1.34, "RPBE": 1.51}, {"member": "Ir(211)", "rev-vdW-DF2": 0.82, "r²SCAN+rVV10": 0.81, "optB88-vdW": 0.8, "RPBE": 0.88}, {"member": "IrAl(110)", "r²SCAN+rVV10": 1.05, "optB88-vdW": 1.0, "RPBE": 1.16}, {"member": "IrSi(011)", "note": "The Ir–F distance is already 2.48 Å in the minimum before this saddle, which is past what counts as a bond. On a rigid slab the saddle has no imaginary mode, so its lowest one is left out of the rates.", "r²SCAN+rVV10": 0.41, "optB88-vdW": 0.51, "RPBE": 0.46}]}]}